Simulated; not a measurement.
{"material": "InSb/Zn₀.₁₈₇₅Mg₀.₈₁₂₅Te on InSb(110)", "family": "junctions between semiconductors of different families", "design": {"substrate": "InSb", "face": "110", "first": "InSb", "second": "Zn0.1875Mg0.8125Te"}, "junction": "InSb/Zn₀.₁₈₇₅Mg₀.₈₁₂₅Te on InSb(110)", "substrate": "InSb", "face": "110", "method": "VASP. Each layer is strained to the substrate's lattice and relaxed in r²SCAN+rVV10. Its band edges are HSE06's, plus the shift that spin–orbit coupling gives the valence edge in r²SCAN. A superlattice of the two, relaxed in r²SCAN, lines them up. An alloy's conduction edge is the centre of its lowest unfolded valley. Its valence edge comes from the centre of its cell's three top levels, split again by the standard three-band formula, with its parents' calculated splitting under this strain and the cell's own strength of spin–orbit coupling.", "check_against_measurements": {"summary": "Against 14 measured junctions between families, the barrier for holes missed by 0.38 eV on average and by up to 0.75. Ten have germanium or its tin alloy as one side, six of them from one laboratory, and all ten steps came out too large in size. Only two join a III–V to a II–VI, and both came out about 0.2 eV too small. The other two, with silicon and copper chloride, came out 0.6 eV too small, and silicon-rich layers were left out of these rules after that was seen. Ten were measured on (001), where the offset depends on the interface's make-up, and all were calculated on (110). Barriers for electrons missed by 0.34 on average, their changes were no better than predicting none, and the gaps weren't scored.", "properties": {"barrier for holes": {"bar": "missed, with values 0.38 eV off on average against a bar of 0.34, though its error in a change is 0.17 where predicting no change has 0.49", "least_change_taken_as_resolved": "0.65 eV"}}, "failed": {"barrier for electrons": "an error in a change of 0.34 eV, against a bar of 0.17 and 0.33 for predicting no change"}}, "limits": "The atoms are at rest and the interfaces abrupt. Each layer is taken as coherent and uniform, whether or not it could be grown so. This method's gaps are mostly too small, by up to about 0.3 eV in cubic III–V compounds, 0.5 in cubic II–VI ones and 0.9 in ZnO, so it can close a narrow gap that is really open. Real interfaces between families mix and dope each other, which is left out. Against the centre of the top levels in cells of 256 atoms, in r²SCAN without spin–orbit coupling, an alloy's valence edge was mostly within 0.04 eV, but up to 0.12 too low in alloys of very unlike anions, whose highest, partly localised level lay up to 0.18 above it. The small cell also mixes the valleys, so the conduction edge can lie 0.3 eV above the cell's lowest level, and is then uncertain by about 0.1.", "definition": "A barrier is the step in energy that a carrier meets in passing from the first layer into the second, as the mean of the superlattice's two interfaces. For electrons it is the second layer's conduction edge less the first's, and for holes the first layer's valence edge less the second's.", "barriers_eV": {"HSE06": {"electrons": 1.135, "holes": 1.252}, "HSE06 with spin–orbit coupling": {"electrons": 1.135, "holes": 1.284}}, "alignment_as_calculated": "of type I, with both carriers in the first layer", "first_layer": {"material": "InSb", "cell": "four atoms", "unstrained_a_by_Vegards_law_A": 6.527, "mean_strain_in_plane_percent": 0.0, "strain_along_growth_axis_percent": 0.0, "mean_tensile_stress_in_plane_GPa": 0.0, "mean_bond_lengths_A": {"In–Sb": 2.826}, "band_gap_eV": {"HSE06": 0.308, "HSE06 with spin–orbit coupling": 0.077}, "HSE06_valleys_above_conduction_edge_eV": {"Γ": [-0.0], "L": [0.74, 0.74, 0.74, 0.74], "Δ": [1.42, 1.42, 1.42], "X": [1.55, 1.55, 1.55]}, "r2SCAN_splitting_of_top_two_valence_bands_eV": 0.0, "structure_before_relaxing": {"cell_A": [[4.615, 0.0, 0.0], [0.0, 6.527, 0.0], [0.0, 0.0, 4.615]], "symbols": ["In", "Sb", "In", "Sb"], "positions_A": [[0.0, 0.0, 1.154], [0.0, 1.632, 3.461], [2.308, 3.264, 3.461], [2.308, 4.895, 1.154]]}, "structure_after_relaxing": {"cell_A": [[4.615, 0.0, 0.0], [0.0, 6.527, 0.0], [0.0, 0.0, 4.615]], "symbols": ["In", "Sb", "In", "Sb"], "positions_A": [[0.0, 0.0, 1.154], [0.0, 1.632, 3.461], [2.308, 3.264, 3.461], [2.308, 4.895, 1.154]]}}, "second_layer": {"material": "Zn0.1875Mg0.8125Te", "cell": "one special quasirandom structure of 32 atoms", "unstrained_a_by_Vegards_law_A": 6.384, "mean_strain_in_plane_percent": 2.24, "strain_along_growth_axis_percent": -1.82, "mean_tensile_stress_in_plane_GPa": 1.5, "mean_bond_lengths_A": {"Mg–Te": 2.812, "Zn–Te": 2.696}, "band_gap_eV": {"HSE06": 2.695, "HSE06 with spin–orbit coupling": 2.496}, "HSE06_valleys_above_conduction_edge_eV": {"Γ": [0.0], "X": [0.6, 0.6, 0.54], "Δ": [0.72, 0.72, 0.67], "L": [0.72, 0.72, 0.94, 0.94]}, "splitting_of_top_two_valence_bands_from_its_parents_under_this_strain_eV": 0.161, "small_cells_own_highest_level_above_the_valence_edge_eV": -0.0, "structure_before_relaxing": {"cell_A": [[9.231, 0.0, 0.0], [0.0, 13.054, 0.0], [0.0, 0.0, 8.909]], "symbols": ["Zn", "Te", "Mg", "Te", "Mg", "Te", "Mg", "Te", "Zn", "Te", "Mg", "Te", "Mg", "Te", "Mg", "Te", "Mg", "Te", "Mg", "Te", "Mg", "Te", "Mg", "Te", "Zn", "Te", "Mg", "Te", "Mg", "Te", "Mg", "Te"], "positions_A": [[0.0, 0.0, 1.114], [0.0, 1.632, 3.341], [2.308, 3.264, 3.341], [2.308, 4.895, 1.114], [0.0, 0.0, 5.568], [0.0, 1.632, 7.795], [2.308, 3.264, 7.795], [2.308, 4.895, 5.568], [0.0, 6.527, 1.114], [0.0, 8.159, 3.341], [2.308, 9.79, 3.341], [2.308, 11.422, 1.114], [0.0, 6.527, 5.568], [0.0, 8.159, 7.795], [2.308, 9.79, 7.795], [2.308, 11.422, 5.568], [4.615, 0.0, 1.114], [4.615, 1.632, 3.341], [6.923, 3.264, 3.341], [6.923, 4.895, 1.114], [4.615, 0.0, 5.568], [4.615, 1.632, 7.795], [6.923, 3.264, 7.795], [6.923, 4.895, 5.568], [4.615, 6.527, 1.114], [4.615, 8.159, 3.341], [6.923, 9.79, 3.341], [6.923, 11.422, 1.114], [4.615, 6.527, 5.568], [4.615, 8.159, 7.795], [6.923, 9.79, 7.795], [6.923, 11.422, 5.568]]}, "structure_after_relaxing": {"cell_A": [[9.231, 0.0, 0.0], [0.0, 13.054, 0.0], [0.0, 0.0, 8.864]], "symbols": ["Zn", "Te", "Mg", "Te", "Mg", "Te", "Mg", "Te", "Zn", "Te", "Mg", "Te", "Mg", "Te", "Mg", "Te", "Mg", "Te", "Mg", "Te", "Mg", "Te", "Mg", "Te", "Zn", "Te", "Mg", "Te", "Mg", "Te", "Mg", "Te"], "positions_A": [[0.006, 0.011, 1.108], [0.0, 1.604, 3.256], [2.293, 3.27, 3.296], [2.307, 5.065, 1.128], [-0.001, -0.055, 5.54], [0.0, 1.605, 7.829], [2.294, 3.269, 7.837], [2.308, 4.893, 5.562], [0.001, 6.528, 1.11], [-0.001, 8.104, 3.259], [2.293, 9.743, 3.244], [2.221, 11.523, 1.089], [0.0, 6.471, 5.543], [-0.001, 8.104, 7.822], [2.293, 9.743, 7.786], [2.316, 11.39, 5.521], [4.616, -0.013, 1.111], [4.613, 1.681, 3.319], [6.934, 3.265, 3.288], [6.928, 5.059, 1.12], [4.615, -0.017, 5.541], [4.612, 1.679, 7.769], [6.932, 3.261, 7.826], [6.922, 4.89, 5.555], [4.622, 6.516, 1.11], [4.615, 8.13, 3.24], [6.937, 9.743, 3.242], [7.012, 11.525, 1.089], [4.615, 6.509, 5.542], [4.615, 8.129, 7.84], [6.936, 9.743, 7.786], [6.912, 11.39, 5.52]]}}, "superlattice_before_relaxing": {"cell_A": [[9.231, 0.0, 0.0], [0.0, 13.054, 0.0], [0.0, 0.0, 36.19]], "symbols": ["In", "Sb", "In", "Sb", "In", "Sb", "In", "Sb", "In", "Sb", "In", "Sb", "In", "Sb", "In", "Sb", "In", "Sb", "In", "Sb", "In", "Sb", "In", "Sb", "In", "Sb", "In", "Sb", "In", "Sb", "In", "Sb", "In", "Sb", "In", "Sb", "In", "Sb", "In", "Sb", "In", "Sb", "In", "Sb", "In", "Sb", "In", "Sb", "In", "Sb", "In", "Sb", "In", "Sb", "In", "Sb", "In", "Sb", "In", "Sb", "In", "Sb", "In", "Sb", "Zn", "Te", "Mg", "Te", "Mg", "Te", "Mg", "Te", "Zn", "Te", "Mg", "Te", "Mg", "Te", "Mg", "Te", "Mg", "Te", "Mg", "Te", "Mg", "Te", "Mg", "Te", "Zn", "Te", "Mg", "Te", "Mg", "Te", "Mg", "Te", "Zn", "Te", "Mg", "Te", "Mg", "Te", "Mg", "Te", "Zn", "Te", "Mg", "Te", "Mg", "Te", "Mg", "Te", "Mg", "Te", "Mg", "Te", "Mg", "Te", "Mg", "Te", "Zn", "Te", "Mg", "Te", "Mg", "Te", "Mg", "Te"], "positions_A": [[0.0, 0.0, 1.154], [0.0, 1.632, 3.461], [2.308, 3.264, 3.461], [2.308, 4.895, 1.154], [0.0, 0.0, 5.769], [0.0, 1.632, 8.077], [2.308, 3.264, 8.077], [2.308, 4.895, 5.769], [0.0, 0.0, 10.384], [0.0, 1.632, 12.692], [2.308, 3.264, 12.692], [2.308, 4.895, 10.384], [0.0, 0.0, 15.0], [0.0, 1.632, 17.307], [2.308, 3.264, 17.307], [2.308, 4.895, 15.0], [0.0, 6.527, 1.154], [0.0, 8.159, 3.461], [2.308, 9.79, 3.461], [2.308, 11.422, 1.154], [0.0, 6.527, 5.769], [0.0, 8.159, 8.077], [2.308, 9.79, 8.077], [2.308, 11.422, 5.769], [0.0, 6.527, 10.384], [0.0, 8.159, 12.692], [2.308, 9.79, 12.692], [2.308, 11.422, 10.384], [0.0, 6.527, 15.0], [0.0, 8.159, 17.307], [2.308, 9.79, 17.307], [2.308, 11.422, 15.0], [4.615, 0.0, 1.154], [4.615, 1.632, 3.461], [6.923, 3.264, 3.461], [6.923, 4.895, 1.154], [4.615, 0.0, 5.769], [4.615, 1.632, 8.077], [6.923, 3.264, 8.077], [6.923, 4.895, 5.769], [4.615, 0.0, 10.384], [4.615, 1.632, 12.692], [6.923, 3.264, 12.692], [6.923, 4.895, 10.384], [4.615, 0.0, 15.0], [4.615, 1.632, 17.307], [6.923, 3.264, 17.307], [6.923, 4.895, 15.0], [4.615, 6.527, 1.154], [4.615, 8.159, 3.461], [6.923, 9.79, 3.461], [6.923, 11.422, 1.154], [4.615, 6.527, 5.769], [4.615, 8.159, 8.077], [6.923, 9.79, 8.077], [6.923, 11.422, 5.769], [4.615, 6.527, 10.384], [4.615, 8.159, 12.692], [6.923, 9.79, 12.692], [6.923, 11.422, 10.384], [4.615, 6.527, 15.0], [4.615, 8.159, 17.307], [6.923, 9.79, 17.307], [6.923, 11.422, 15.0], [0.006, 0.011, 19.569], [0.0, 1.604, 21.717], [2.293, 3.27, 21.757], [2.307, 5.065, 19.589], [9.23, 12.999, 24.002], [0.0, 1.605, 26.29], [2.294, 3.269, 26.299], [2.308, 4.893, 24.023], [0.001, 6.528, 19.571], [9.23, 8.104, 21.721], [2.293, 9.743, 21.705], [2.221, 11.523, 19.551], [0.0, 6.471, 24.004], [9.23, 8.104, 26.283], [2.293, 9.743, 26.247], [2.316, 11.39, 23.982], [4.616, 13.041, 19.572], [4.613, 1.681, 21.78], [6.934, 3.265, 21.749], [6.928, 5.059, 19.581], [4.615, 13.037, 24.003], [4.612, 1.679, 26.23], [6.932, 3.261, 26.287], [6.922, 4.89, 24.016], [4.622, 6.516, 19.571], [4.615, 8.13, 21.702], [6.937, 9.743, 21.704], [7.012, 11.525, 19.55], [4.615, 6.509, 24.003], [4.615, 8.129, 26.301], [6.936, 9.743, 26.247], [6.912, 11.39, 23.981], [0.006, 0.011, 28.433], [0.0, 1.604, 30.581], [2.293, 3.27, 30.622], [2.307, 5.065, 28.453], [9.23, 12.999, 32.866], [0.0, 1.605, 35.154], [2.294, 3.269, 35.163], [2.308, 4.893, 32.888], [0.001, 6.528, 28.436], [9.23, 8.104, 30.585], [2.293, 9.743, 30.57], [2.221, 11.523, 28.415], [0.0, 6.471, 32.868], [9.23, 8.104, 35.147], [2.293, 9.743, 35.112], [2.316, 11.39, 32.846], [4.616, 13.041, 28.436], [4.613, 1.681, 30.644], [6.934, 3.265, 30.613], [6.928, 5.059, 28.446], [4.615, 13.037, 32.867], [4.612, 1.679, 35.094], [6.932, 3.261, 35.152], [6.922, 4.89, 32.88], [4.622, 6.516, 28.436], [4.615, 8.13, 30.566], [6.937, 9.743, 30.568], [7.012, 11.525, 28.414], [4.615, 6.509, 32.867], [4.615, 8.129, 35.166], [6.936, 9.743, 35.112], [6.912, 11.39, 32.846]]}, "superlattice_after_relaxing": {"cell_A": [[9.231, 0.0, 0.0], [0.0, 13.054, 0.0], [0.0, 0.0, 36.19]], "symbols": ["In", "Sb", "In", "Sb", "In", "Sb", "In", "Sb", "In", "Sb", "In", "Sb", "In", "Sb", "In", "Sb", "In", "Sb", "In", "Sb", "In", "Sb", "In", "Sb", "In", "Sb", "In", "Sb", "In", "Sb", "In", "Sb", "In", "Sb", "In", "Sb", "In", "Sb", "In", "Sb", "In", "Sb", "In", "Sb", "In", "Sb", "In", "Sb", "In", "Sb", "In", "Sb", "In", "Sb", "In", "Sb", "In", "Sb", "In", "Sb", "In", "Sb", "In", "Sb", "Zn", "Te", "Mg", "Te", "Mg", "Te", "Mg", "Te", "Zn", "Te", "Mg", "Te", "Mg", "Te", "Mg", "Te", "Mg", "Te", "Mg", "Te", "Mg", "Te", "Mg", "Te", "Zn", "Te", "Mg", "Te", "Mg", "Te", "Mg", "Te", "Zn", "Te", "Mg", "Te", "Mg", "Te", "Mg", "Te", "Zn", "Te", "Mg", "Te", "Mg", "Te", "Mg", "Te", "Mg", "Te", "Mg", "Te", "Mg", "Te", "Mg", "Te", "Zn", "Te", "Mg", "Te", "Mg", "Te", "Mg", "Te"], "positions_A": [[-0.005, -0.041, 1.277], [-0.005, 1.714, 3.486], [2.302, 3.356, 3.475], [2.301, 4.885, 1.11], [-0.006, 0.065, 5.791], [-0.005, 1.69, 8.109], [2.302, 3.325, 8.109], [2.302, 4.959, 5.801], [-0.004, 0.058, 10.422], [-0.003, 1.677, 12.745], [2.305, 3.314, 12.726], [2.302, 4.951, 10.421], [-0.0, 0.074, 15.082], [0.003, 1.626, 17.446], [2.306, 3.263, 17.261], [2.304, 4.966, 15.019], [-0.005, 6.488, 1.284], [-0.006, 8.243, 3.49], [2.302, 9.883, 3.472], [2.303, 11.411, 1.107], [-0.006, 6.593, 5.789], [-0.005, 8.216, 8.105], [2.302, 9.849, 8.108], [2.302, 11.484, 5.8], [-0.005, 6.586, 10.418], [-0.003, 8.224, 12.726], [2.307, 9.854, 12.731], [2.304, 11.479, 10.418], [-0.001, 6.603, 15.039], [0.003, 8.106, 17.423], [2.296, 9.741, 17.264], [2.311, 11.485, 15.044], [4.61, -0.044, 1.291], [4.61, 1.716, 3.492], [6.918, 3.356, 3.475], [6.919, 4.884, 1.109], [4.61, 0.065, 5.789], [4.61, 1.693, 8.101], [6.918, 3.325, 8.108], [6.918, 4.959, 5.801], [4.611, 0.056, 10.405], [4.612, 1.678, 12.718], [6.92, 3.314, 12.726], [6.919, 4.951, 10.42], [4.615, 0.092, 15.059], [4.617, 1.662, 17.398], [6.929, 3.261, 17.261], [6.926, 4.965, 15.019], [4.611, 6.485, 1.278], [4.61, 8.241, 3.486], [6.917, 9.883, 3.472], [6.918, 11.411, 1.107], [4.61, 6.593, 5.79], [4.61, 8.216, 8.11], [6.918, 9.849, 8.108], [6.917, 11.484, 5.801], [4.611, 6.584, 10.424], [4.613, 8.214, 12.74], [6.917, 9.855, 12.732], [6.918, 11.479, 10.418], [4.615, 6.607, 15.071], [4.619, 8.136, 17.45], [6.94, 9.743, 17.266], [6.918, 11.485, 15.045], [0.011, 0.025, 19.521], [0.005, 1.563, 21.718], [2.298, 3.207, 21.712], [2.32, 5.028, 19.56], [9.234, 12.964, 23.987], [0.004, 1.568, 26.261], [2.298, 3.224, 26.236], [2.307, 4.849, 23.969], [0.013, 6.519, 19.507], [9.235, 8.051, 21.714], [2.292, 9.677, 21.725], [2.218, 11.482, 19.577], [0.003, 6.431, 23.986], [9.234, 8.07, 26.255], [2.294, 9.704, 26.228], [2.314, 11.354, 23.97], [4.621, 12.988, 19.576], [4.618, 1.627, 21.784], [6.94, 3.205, 21.712], [6.932, 5.027, 19.561], [4.618, 12.981, 23.997], [4.618, 1.635, 26.213], [6.939, 3.222, 26.234], [6.93, 4.847, 23.969], [4.63, 6.527, 19.52], [4.621, 8.084, 21.711], [6.947, 9.679, 21.724], [7.027, 11.485, 19.577], [4.619, 6.447, 23.986], [4.62, 8.097, 26.263], [6.944, 9.706, 26.229], [6.922, 11.356, 23.97], [0.01, -0.038, 28.398], [0.002, 1.57, 30.533], [2.297, 3.221, 30.555], [2.318, 5.018, 28.396], [9.229, 12.944, 32.789], [-0.004, 1.571, 35.041], [2.302, 3.189, 35.081], [2.304, 4.835, 32.825], [0.01, 6.484, 28.402], [9.232, 8.058, 30.557], [2.291, 9.693, 30.55], [2.23, 11.473, 28.395], [-0.002, 6.415, 32.825], [9.227, 8.113, 35.058], [2.304, 9.725, 35.071], [2.308, 11.35, 32.798], [4.621, 12.991, 28.416], [4.616, 1.632, 30.626], [6.937, 3.219, 30.555], [6.932, 5.016, 28.396], [4.613, 12.953, 32.826], [4.611, 1.574, 35.072], [6.92, 3.188, 35.08], [6.923, 4.834, 32.824], [4.629, 6.491, 28.399], [4.618, 8.091, 30.539], [6.943, 9.695, 30.549], [7.013, 11.476, 28.395], [4.614, 6.425, 32.802], [4.611, 8.108, 35.049], [6.919, 9.725, 35.071], [6.919, 11.351, 32.799]]}, "run_times": ["r²SCAN+rVV10 relaxation of a strained layer in VASP, 2 runs (4 to 32 atoms): 134 to 5,737 s each on 16 vCPUs (AMD EPYC).", "r²SCAN and HSE06 levels of a strained layer in VASP, 2 runs (4 to 32 atoms): 279 to 2,442 s each on 16 vCPUs (AMD EPYC).", "r²SCAN levels of a strained layer, without and with spin–orbit coupling, in VASP, 2 runs (4 to 32 atoms): 91 to 844 s each on 16 vCPUs (AMD EPYC).", "r²SCAN relaxation of the superlattice in VASP (128 atoms): 4,466 s on 60 vCPUs (AMD EPYC)."]}